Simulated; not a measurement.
{"formula": "Mg3Nb2O8", "space_group": "Cmce", "property": "point defect", "of": {"defect": "N on O's site", "site": ["O", "8f", 0, 0.0012, 0.2423]}, "method": {"name": "HSE06 supercell at one k-point, with the atoms held where r²SCAN left them after a search in PBEsol, and corrected for its size", "program": "VASP 6.6.1, with our DFT code for the band gap and the permittivities, and pydefect 0.10.1 for the correction"}, "notes": ["Charges from +1 to −1 were calculated, in a supercell of 78 atoms whose images lie 10.5 Å apart. There, at one mean-value k-point, away from Γ, VASP relaxed twelve defect structures with PBEsol, and then, with r²SCAN, the best at each charge that the defect held. A relaxation stops, often at its first step in the second functional, once it is predicted to gain under 4 meV more in the first or 8 meV in the second, and that gain is counted. One that runs out of steps may have up to 50 meV left. The size correction (after Kumagai and Oba) uses a static permittivity of 8.1 to 9.1 by axis. Of three sites it is on the one that is lowest at a charge of −1, by 0.17 and 0.24 eV in PBEsol. Its other charges were started only there, and on another site its levels may differ.", "Each charge's spin was chosen at a k-point that splits degenerate levels, and in PBEsol unless another came close there, so a higher one may be the true one. Only the nearest neighbours are listed, so longer bonds may be left out.", "In such a compound of Nb, HSE06's gap may be too wide as well as too narrow, and the levels' depths err with it.", "The remaining notes are on the crystal's structure and ground state.", "In a wide-gap oxide of Ti, V, Nb, Ta, Mo or W, the gap in r²SCAN is typically 0 to 15% below the measured edge of absorption, by our tests."], "structure": {"cell": {"a": 6.124, "b": 11.861, "c": 8.574}, "sites": [["Mg", "4a", 0, 0, 0], ["Mg", "8e", 0.25, 0.1305, 0.25], ["Nb", "8f", 0, 0.1246, 0.6176], ["O", "8f", 0, 0.0012, 0.2423], ["O", "8f", 0, 0.2434, 0.2322], ["O", "16g", 0.2418, 0.1162, 0.4917]], "relaxed_in": "r²SCAN", "starting_structure": "a guess, made by putting other elements into another crystal's structure, and relaxing or resizing it with learned potentials"}, "values": {"host_band_gap_eV": 6.11, "stable_charges": [1, 0, -1], "transition_levels": [{"charges": "+1/0", "above_valence_band_eV": 1.3, "below_conduction_band_eV": 4.81}, {"charges": "0/-1", "above_valence_band_eV": 2.23, "below_conduction_band_eV": 3.88}]}, "ground_state": {"method": "r²SCAN", "program": "our DFT code", "energy_above_hull_meV_per_atom": 46, "magnetic_order": "none"}, "notes_on_the_results": {"notes": ["VASP then ran HSE06 on three of the defect's structures and on the perfect cell, with the atoms held. Those are the states that were stable in r²SCAN or might become so, and the hybrid hasn't tested any other charge. The valence-band top is the perfect cell's highest level, moved by r²SCAN's step from its k-point to the true top, and the gap of 6.1 eV is HSE06's by our DFT code.", "As the Fermi level rises through the gap, the defect's charge goes from +1 to 0, then −1. (+1/0) lies 1.30 eV above the valence-band top and 4.81 eV below the conduction-band bottom. (0/−1) lies 2.23 eV above the valence-band top and 3.88 eV below the conduction-band bottom.", "Counting from the valence-band top, the study from r²SCAN's energies, in the same gap, has (+1/0) at 1.32 eV; (0/−1) at 2.31 eV.", "At a charge of −1, it has 1 Nb at 1.87 Å and 3 Mg at 2.09 to 2.15 Å, where O had 1 Nb at 1.92 Å and 3 Mg at 2.08 to 2.17 Å. At a charge of 0, with one unpaired electron and 71% of the atoms' spin on one N, it has 1 Nb at 1.98 Å and 3 Mg at 2.21 to 2.26 Å, where O had 1 Nb at 1.92 Å and 3 Mg at 2.08 to 2.17 Å. At a charge of +1, with two unpaired electrons and 72% of the atoms' spin on one N, it has 1 Nb at 2.11 Å and 3 Mg at 2.33 to 2.41 Å, where O had 1 Nb at 1.92 Å and 3 Mg at 2.08 to 2.17 Å."], "on_the_method": {"known_error": "Only two deep acceptors' levels were checked, which were 0.06 and 0.13 eV deeper than measured."}}, "run_times": {"this_property": ["Our DFT code, r²SCAN single point (26 atoms, 45 k-points): 11 s on 4 vCPUs (Intel Xeon).", "Our DFT code, HSE06 single point with band energies (26 atoms, 3×3×3 k-mesh, bands at 4 k-points): 2.0 min on 16 vCPUs (Intel Xeon).", "Our DFT code, r²SCAN single point with band energies (26 atoms, 90 k-points, bands at 4 k-points): 23 s on 4 vCPUs (Intel Xeon).", "Our DFT code, r²SCAN DFPT Γ-point phonons, permittivity and Born charges with their ground state (26 atoms, 45 k-points, further k-points of its own for the field's response): 55 s on 16 vCPUs (AMD EPYC).", "pydefect, finite-size charge corrections, 13 runs: 2 to 3 s each on 4 vCPUs, summing to 27 s.", "Its runs, timed or not, include those on the perfect crystal, and the semilocal search for the defect's structures."]}}